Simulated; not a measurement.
{"formula": "Pb5Ge3O11", "space_group": "P3", "property": "the elastic constants, and the bulk, shear and Young's moduli", "method": {"name": "small strains, starting from the crystal as relaxed in optB88-vdW", "program": "VASP 6.6.1", "run_in": "optB88-vdW", "as_run": ["VASP strained the relaxed crystal, in optB88-vdW."], "in_general": "The cell is strained slightly along each independent direction, its atoms are relaxed, and the elastic constants are read from the stresses, in the ground state's own method and magnetic order. The moduli are Hill's means for a dense polycrystal at 0 K. They say how a perfect crystal gives at first, and nothing of when it yields or breaks. Our DFT code, VASP or ABINIT gives the forces and stresses, and our own scripts fit the constants to them. Outside our DFT code they also relax the atoms, and they correct VASP's stress for its cutoff."}, "notes": ["VASP strained the relaxed crystal, in optB88-vdW."], "structure": {"cell": {"a": 10.308, "c": 10.783}, "sites": [["Pb", "1a", 0, 0, 0], ["Pb", "1a", 0, 0, 0.3283], ["Pb", "1a", 0, 0, 0.6545], ["Pb", "1b", "1/3", "2/3", 0.3255], ["Pb", "1b", "1/3", "2/3", 0.6643], ["Pb", "1b", "1/3", "2/3", 0.9913], ["Pb", "3d", 0.3957, 0.066, 0.5105], ["Pb", "3d", 0.409, 0.0808, 0.1475], ["Pb", "3d", 0.4125, 0.3378, 0.8433], ["Ge", "3d", 0.0554, 0.7134, 0.1722], ["Ge", "3d", 0.0496, 0.3251, 0.8329], ["Ge", "3d", 0.0596, 0.7058, 0.4763], ["O", "3d", 0.0208, 0.6161, 0.3224], ["O", "3d", 0.081, 0.8363, 0.8641], ["O", "3d", 0.1504, 0.524, 0.8296], ["O", "3d", 0.1735, 0.427, 0.162], ["O", "3d", 0.1766, 0.1598, 0.49], ["O", "3d", 0.192, 0.1454, 0.1646], ["O", "3d", 0.1931, 0.4537, 0.481], ["O", "3d", 0.2915, 0.0514, 0.6951], ["O", "3d", 0.3564, 0.096, 0.9463], ["O", "3d", 0.432, 0.4215, 0.0609], ["O", "3d", 0.4379, 0.4254, 0.5883]], "relaxed_in": "optB88-vdW", "starting_structure": "a measured one from the Crystallography Open Database"}, "values": {"bulk_modulus_in_GPa": 40, "shear_modulus_in_GPa": 23, "Young's_modulus_in_GPa": 57}, "notes_on_the_results": {"notes": ["Elastic constants in GPa (atoms relaxed under strains of about 1%, x along a and y in the plane of a and b): C₁₁ = 68.5, C₁₂ = 26.0, C₁₃ = 19.3, C₃₃ = 91.6, C₄₄ = 19.9, C₁₄ = 0.0, C₁₅ = −1.5.", "A polycrystal, by Hill's mean: bulk modulus 39.6 GPa, shear modulus 22.6 GPa, Young's modulus 57.0 GPa, Poisson's ratio 0.26."]}, "run_times": {"this_calculation": ["The learned potential PET-OMat, finite-difference Hessian to precondition DFT's relaxation, 5 runs (57 atoms): 22 to 62 s each on 4 vCPUs (AMD EPYC), summing to 4.0 min.", "VASP, optB88-vdW relaxation in a fixed cell for the elastic constants, 5 runs (57 atoms, 3×3×3 k-mesh): from 27 min (2 steps) to 1.9 h (6 steps) on 32 vCPUs (AMD EPYC), summing to 6.9 h.", "Together these used 220 vCPU-hours."]}}